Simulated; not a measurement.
{"formula": "In2O3", "space_group": "Ia-3", "property": "the electronic and static permittivities, Born charges and optical vibrations at Γ", "method": {"name": "the dielectric response, starting from the crystal as relaxed in revPBE+D3", "program": "our DFT code", "run_in": "revPBE+D3", "as_run": ["Our DFT code calculated the response to a field and the vibrations at Γ by perturbation theory in revPBE+D3, for the relaxed crystal. The k-mesh may be coarse for the vibrations. It wasn't refined further, since a small error in their forces would change the static permittivity by under 4%."], "by_quantity": ["birefringence: revPBE+D3, of the electrons alone, at long wavelengths; in size", "refractive index: revPBE+D3, of the electrons alone, at long wavelengths"], "in_general": "Perturbation theory gives the electronic permittivity and, except in most magnets, the Born charges. Where it can't take the ground state's functional, another stands in. Harmonic vibrations give the ions' part. Against measurements, r²SCAN's electronic permittivity was typically 5% off (HSE06's 2%), at worst 31% high or 66% low, and the top frequency 3%. Across 120 crystals, r²SCAN's static permittivity was typically 4% off below 20, and 21% above. Our DFT code gives the electrons' response and force constants. A repeat uses VASP. Our own scripts take slopes where runs give only forces or Berry phases, impose symmetry and sum rules, find the modes, and apply Gonze and Lee's formulas.", "caveats": ["In our tests r²SCAN's ε∞ was 7% above measurement in GaAs, but 29% in Cu₂O, whose band edge has d states."]}, "notes": ["Our DFT code calculated the response to a field and the vibrations at Γ by perturbation theory in revPBE+D3, for the relaxed crystal. The k-mesh may be coarse for the vibrations. It wasn't refined further, since a small error in their forces would change the static permittivity by under 4%."], "caution": "Some of these results are doubtful; see the notes after them.", "values": {"electronic_permittivity": 4.85, "static_permittivity": 11.5, "refractive_index": 2.202, "birefringence": 0, "lowest_optical_vibration_at_Γ_in_cm⁻¹": 92, "highest_vibration_at_Γ_without_the_longitudinal_shift_in_cm⁻¹": 595, "highest_vibration_at_Γ_with_the_longitudinal_shift_in_cm⁻¹": 595}, "structure": {"cell": {"a": 10.235}, "sites": [["In", "8a", 0, 0, 0], ["In", "24d", 0.2838, 0, 0.25], ["O", "48e", 0.0953, 0.1406, 0.6318]], "relaxed_in": "revPBE+D3", "starting_structure": "a measured one from the Crystallography Open Database"}, "notes_on_the_results": {"notes": ["Electronic permittivity ε∞, with the ions held: 4.85. Well below the gap and above the vibrations, the mean gives a refractive index of 2.202. In revPBE+D3, whose gaps are usually too narrow, the least direct gap is only 1.10 eV, so the index and the figures that follow from it may be too large. In our tests r²SCAN's ε∞ was 7% above measurement in GaAs, but 29% in Cu₂O, whose band edge has d states.", "Born charges in e, as means over directions: In1 +3.26 (principal values +2.59, +3.59 and +3.59), In2 +3.28 (principal values +3.00, +3.22 and +3.60), O −2.18 (principal values −2.53, −2.04 and −1.97).", "Static permittivity, with the ions free and the cell held: 11.5. Of the 6.68 that the ions add to the mean, 2.73 comes from the vibration at 343 cm⁻¹ (kinetic energy 90% O and 10% In), 1.72 from that at 308 cm⁻¹ (87% O and 13% In) and 1.20 from that at 388 cm⁻¹ (92% O). The lowest vibration that adds 0.1 or more is at 205 cm⁻¹ (92% In), and adds 0.19. The polar vibrations' mean frequency, weighted by what each adds and taken over inverse squares, is 332 cm⁻¹.", "Optical vibrations at Γ, without the longitudinal shift, run from 92 to 595 cm⁻¹, and number 117. The lowest one's kinetic energy is 95% In, and the highest one's 97% O. With the field that a long polar wave brings, the polar vibrations reach 588 cm⁻¹ at most, so the highest frequency is still the 595 of one that isn't polar."], "on_the_method": {"caveats": ["In revPBE+D3, whose gaps are usually too narrow, the least direct gap is only 1.10 eV, so the index and the figures that follow from it may be too large."]}}, "run_times": {"this_calculation": ["Our DFT code, revPBE+D3 DFPT Γ-point phonons, permittivity and Born charges with their ground state (40 atoms, 4×4×4 k-mesh, 6×6×6 k-mesh for the field's response in a reduced basis): 21 min on 16 vCPUs (AMD EPYC)."]}}